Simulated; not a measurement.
{"formula": "NaGaTe2", "space_group": "I4/mcm", "property": "Bader charges", "method": {"name": "r²SCAN+rVV10, with Bader's analysis of the density", "program": "our DFT code", "known_error": "In our tests on over 100 crystals, our DFT code's and VASP's mean charges of an element differed by 0.01 e in the median, and by about 0.3 e at most, in perchlorates, where our DFT code's match a calculation with all the electrons."}, "notes": ["A Bader charge is not an oxidation state: in a salt it's usually smaller, and in an alloy it also counts how the atoms share the space.", "Our own script averages the atoms' charges, and gives any maximum of the density on a bond between two like atoms of a non-metal or metalloid to those atoms.", "The values leave out spin–orbit coupling."], "caution": "The crystal's structure or ground state is in some doubt; see the notes after the results.", "structure": {"cell": {"a": 8.159, "c": 6.807}, "sites": [["Na", "4a", 0, 0, 0.25], ["Ga", "4b", 0, 0.5, 0.25], ["Te", "8h", 0.1755, 0.6755, 0]], "relaxed_in": "r²SCAN+rVV10", "starting_structure": "a calculated one from the Materials Project"}, "values": {"mean_charges_e": {"Na": 0.86, "Ga": 0.7, "Te": -0.78}, "mean_basin_volumes_Å3": {"Na": 10.8, "Ga": 16.6, "Te": 43.0}}, "ground_state": {"method": "r²SCAN+rVV10", "program": "our DFT code", "energy_above_hull_meV_per_atom": 0, "magnetic_order": "none"}, "notes_on_the_results": {"notes": ["The remaining notes are on the crystal's structure and ground state.", "An estimate puts this formula's other structure higher. It rests on a stored DFT result in our DFT code's r²SCAN, shifted by a fit to the scale of our DFT code's r²SCAN+rVV10. Only the shift depends on a structure that a learned potential relaxed.", "In r²SCAN+rVV10, a gap as narrow as this crystal's is often half the real one, or less."]}, "run_times": {"this_property": ["Our DFT code, r²SCAN+rVV10 single point with Bader charges (8 atoms, 192 k-points): 17 s on 4 vCPUs (AMD EPYC)."]}}